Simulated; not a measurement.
{"formula": "Tl3AsSe3", "space_group": "R3m", "property": "an insulator's quasiparticle gap, as photoemission measures it", "method": {"name": "a repeat of G₀W₀, starting from the crystal as relaxed in r²SCAN+rVV10", "program": "VASP 6.6.1", "settings": {"start": "r²SCAN"}, "as_run": ["G₀W₀ was repeated only on a coarser k-mesh and with the smaller bases, with no estimate of the repeat's own error. The corrections for finer meshes and for the largest basis are our DFT code's in both results, and are unchecked."], "by_quantity": ["band gap, least direct gap: G₀W₀ from r²SCAN"], "the_first_calculation_in_general": "One step of many-body perturbation theory corrects a starting functional's band edges for screened exchange and correlation. Excitons, phonons and spin–orbit coupling, which usually lower absorption edges, are left out. Started from r²SCAN it averaged 0.1 eV above 24 simple solids' measured gaps, and started from HSE06 0.3, scattering by 0.2. From r²SCAN, shallow filled d levels left gaps too narrow, by 1.4 eV in CuCl and 0.5 in ZnO, probably partly because our basis is incomplete. Our DFT code calculates the quasiparticle levels. Our own scripts extrapolate them in plane waves and k-points, interpolate the corrections onto the crystal's denser bands, and for heavy atoms may estimate spin–orbit coupling from its effect in r²SCAN."}, "notes": ["VASP repeated G₀W₀ from r²SCAN on the ground state's structure, with its own PAW files, on 4 k-points. VASP also repeated the runs that extrapolate the basis, up to a cutoff of 165 eV in the screening, on a coarse mesh. The corrections for finer meshes and higher cutoffs are our DFT code's."], "caution": "Some of these results are doubtful; see the notes after them.", "structure": {"cell": {"a": 9.901, "c": 7.114}, "sites": [["Tl", "9b", 0.1288, 0.8712, 0], ["As", "3a", 0, 0, 0.5906], ["Se", "9b", 0.1257, 0.8743, 0.4428]], "relaxed_in": "r²SCAN+rVV10", "starting_structure": "a calculated one from the Materials Project"}, "values": {"band_gap_by_G₀W₀_from_r²SCAN_in_eV": 1.41, "least_direct_gap_by_G₀W₀_from_r²SCAN_in_eV": 1.41, "excess_of_the_least_direct_gap_over_the_band_gap_by_G₀W₀_from_r²SCAN_in_eV": 0}, "notes_on_the_results": {"notes": ["Band gap by G₀W₀: 1.41 eV with VASP's runs in place of those of our DFT code, against 1.34 from our DFT code alone.", "G₀W₀ was repeated only on a coarser k-mesh and with the smaller bases, with no estimate of the repeat's own error. The corrections for finer meshes and for the largest basis are our DFT code's in both results, and are unchecked."]}, "run_times": {"this_calculation": ["VASP, G₀W₀@r²SCAN quasiparticle energies with their ground state, 3 runs (7 atoms, 4 k-points): from 5.2 min (544 bands, 100 eV screening cutoff) to 8.5 min (1,056 bands, 165 eV screening cutoff) on 16 vCPUs, summing to 19 min."]}}